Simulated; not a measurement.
{"formula": "Ga2Te3", "space_group": "C2/m", "property": "relaxed structure and formation energy", "method": {"name": "r²SCAN+rVV10", "program": "dft", "known_error": "On layered crystals in our tests, it missed measured formation enthalpies by 0.08 eV per atom and volumes by 1.9% on average. Its competing phases and elements may have used any of our builds. Put on one zero, their energies agreed within 0.13 meV per atom in nine of ten, but about one magnetic run in fifty ended in another state."}, "notes": ["The values with spin–orbit coupling rest on a further run, with no atom moved. All the others leave it out.", "The hull is built from a list of measured and predicted phases of these elements, in the same method. Most of those were relaxed by a learned potential and then loosely by DFT, which in a few left the potential's cell as it was.", "A label such as Ga1 counts that element's sites, in the structure's order.", "The formation energy is relative to α-Ga and trigonal Te."], "caution": "Some of these results are doubtful; see the notes after them.", "structure": {"cell": {"a": 14.501, "b": 4.009, "c": 10.93, "beta": 97.63}, "sites": [["Ga", "4i", 0.1674, 0, 0.4153], ["Ga", "4i", 0.3245, 0, 0.9351], ["Te", "4i", 0.1373, 0, 0.9073], ["Te", "4i", 0.349, 0, 0.407], ["Te", "4i", 0.4095, 0, 0.7434]], "relaxed_in": "r²SCAN+rVV10", "before_relaxation": {"source": "a calculated one from the Open Quantum Materials Database", "space_group": "C2/m", "cell": {"a": 15.056, "b": 4.064, "c": 10.764, "beta": 91.55}, "sites": [["Ga", "4i", 0.1662, 0, 0.4339], ["Ga", "4i", 0.3229, 0, 0.9203], ["Te", "4i", 0.1416, 0, 0.9222], ["Te", "4i", 0.3387, 0, 0.3804], ["Te", "4i", 0.4123, 0, 0.7156]]}}, "values": {"formation_energy_eV_per_atom": -0.281, "energy_above_hull_meV_per_atom": 101, "cohesive_energy_eV_per_atom": 3.0, "band_gap_eV": 0.38, "gap_is_direct": false, "least_direct_gap_eV": 0.44, "density_g_per_cm3": 5.51, "volume_Å3_per_atom": 31.5, "magnetic_order": "none", "formation_energy_with_spin_orbit_eV_per_atom": -0.277, "band_gap_with_spin_orbit_eV": 0.4, "least_direct_gap_with_spin_orbit_eV": 0.5, "dimensions_of_bonding": 2, "is_polar": false, "nearest_neighbours_Å": {"Ga–Te": 2.57}, "neighbours": {"Ga1": "5 Te (1 at 2.65, 2 at 2.79 and 2 at 2.82 Å) [GaTe₅ square pyramid]", "Ga2": "4 Te (1 at 2.57, 2 at 2.65 and 1 at 2.69 Å) [GaTe₄ tetrahedron, angles 98 to 120°]", "Te1": "3 Ga (2 at 2.65 and 1 at 2.69 Å)", "Te2": "3 Ga (1 at 2.65 and 2 at 2.82 Å)", "Te3": "3 Ga (1 at 2.57 and 2 at 2.79 Å)"}, "shortest_distances_of_other_pairs_Å": {"Ga–Ga": 3.39}, "lowest_mixture_of_other_formulas": [{"formula": "Ga7Te10", "space_group": "R32", "share_of_atoms": 0.907, "formation_energy_eV_per_atom": -0.388, "structure_is_from": "the Materials Project"}, {"formula": "Ga2Te5", "space_group": "I4/m", "share_of_atoms": 0.093, "formation_energy_eV_per_atom": -0.288, "structure_is_from": "the Materials Project"}], "energy_above_that_mixture_meV_per_atom": 97}, "measured": ["Measured on Ga2Te3 (F-43m): band gap 1.1 eV (298 K).", "Measured on Ga2Te3 (defect zincblende, F-43m): band gap 1.35 eV.", "Measured on Ga2Te3 (sphalerite type, F-43m): band gap 1.1 eV.", "Measured on Ga2Te3 (F-43m): cohesive energy 3.04 eV per atom (heats of formation).", "Measured on Ga2Te3 (sphalerite, F-43m): density 5.75 g/cm³.", "Measured on Ga2Te3 (α, F-43m): density 5.57 g/cm³ (300 K).", "Measured on Ga2Te3 (α, F-43m): formation enthalpy -239 kJ/mol.", "Measured on Ga2Te3 (F-43m): formation enthalpy -199 kJ/mol (298 K, calorimetry).", "Measured on Ga2Te3 (F-43m): formation enthalpy -193 kJ/mol (298 K, calorimetry)."], "notes_on_the_results": {"notes": ["DFT reaches this structure both by itself and after a learned potential has taken the relaxation's first steps. No distortion of lower symmetry was looked for, except any that an order of spins or orbitals brings, so the crystal may be unstable against one.", "With a gap as narrow as this crystal's, r²SCAN+rVV10 can put the wrong valley lowest, as it does in Ge.", "Through its 5 Te, Ga1 shares edges with 4 Ga, and corners with 2 Ga (Ga–Te–Ga 108°). Through its 4 Te, Ga2 shares edges with 2 Ga, and corners with 4 Ga (Ga–Te–Ga 98 to 108°).", "The strongest bonds, judged by their lengths, form layers, and the shortest contact between those is Te–Te at 4.06 Å.", "The crystal lies 101 meV per atom above another structure of this formula, one from the Materials Project in space group Cc. That structure has a formation energy of −0.382 eV per atom and 31.3 Å³ per atom, and is listed with 10 atoms in its primitive cell. On its own mesh of k-points, that structure's gap is 1.0 eV in r²SCAN+rVV10 (a full calculation, which looks between those k-points, may find it up to 1 eV narrower, or closed).", "No moments survive from a start with parallel spins.", "The band gap is indirect, from a point near k = (0.79, 0, −0.32) to the zone-boundary point k = (1, 0, 0). At their nearest, the two edges' k-points lie 0.22 Å⁻¹ apart. The least direct gap lies at a point near k = (0.87, 0, −0.03). Here k is in the reciprocal axes of the conventional cell.", "In r²SCAN+rVV10, a gap as narrow as this crystal's is often half the real one, or less."]}, "run_times": {"relaxation_and_ground_state": ["The learned potential PET-MAD, first guess at the structure, which DFT may not use (10 atoms): 12 s on 4 vCPUs (AMD EPYC).", "r²SCAN+rVV10 single point, 5 runs (10 atoms): from 7 s (40 k-points) to 20 s (36 k-points, spin-polarised) on 4 vCPUs (AMD EPYC), summing to 66 s.", "r²SCAN+rVV10 relaxation, 4 runs (10 atoms): from 7 s (36 k-points, 8 steps) to 18 s (60 k-points, 10 steps) on 16 vCPUs (AMD EPYC), summing to 41 s.", "r²SCAN+rVV10 single point with band energies, 3 runs (10 atoms, 96 k-points): from 10 s (bands at 54 k-points) to 15 s (bands at 132 k-points) on 16 vCPUs (AMD EPYC), summing to 35 s.", "r²SCAN+rVV10+SOC single point with band energies (10 atoms, 40 k-points, bands at 12 k-points): 12 s on 16 vCPUs (AMD EPYC).", "Together these used 29 vCPU-minutes."]}}